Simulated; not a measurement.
{"formula": "PdCuAuAl", "space_group": "F-43m", "property": "orbital make-up of the electronic states", "method": {"name": "r²SCAN, with Löwdin's projections of the states", "program": "our DFT code", "known_error": "In our tests on 61 crystals, our DFT code and VASP agreed within 0.05 eV on a centre and 1 point on a share nine times in ten, but another choice of orbitals often changes a share by 10 to 60% of itself, and typically moves a centre by 0.1 eV, or by 0.3 for an early metal's d and 0.7 for a metal's p."}, "notes": ["Our DFT code projects the states on free atoms' orbitals, made orthogonal by Löwdin's method, and our own script averages over energy, so counts and shares are approximate.", "A shell's centre is the mean energy of the middle 80% of its filled states, over all its element's atoms, and its marks are the means around their 10% and 90% points. Its count includes its share of the bonds, so a formally empty shell has one too.", "Energies are from the Fermi level, and states are counted down to −12 eV, or −17 for Al 3p. A shell may have gaps between its marks, so its centre is a mean and needn't be a level. Weight in a distant band can pull a mark far out, and the centre too.", "Densities of states are of both spins, and are converged to about 5%, except beside narrow peaks and in dips. Those at the Fermi level are averaged over about 0.1 eV, so beside a steep edge they take in its tail.", "The rest of the states lies in shells that aren't named, such as most elements' outer s, or in no orbital, as between the atoms. Most metals' empty p shells aren't projected on, so their neighbours' counts and shares take in part of that weight.", "These states are calculated without spin–orbit coupling, which would split Au 5d."], "values": {"filled_shells": {"Pd 4d": {"electrons_per_atom": 9.4, "centre_eV": -3.38, "lower_mark_eV": -5.7, "upper_mark_eV": -1.7}, "Cu 3d": {"electrons_per_atom": 9.8, "centre_eV": -2.7, "lower_mark_eV": -4.6, "upper_mark_eV": -1.9}, "Au 5d": {"electrons_per_atom": 9.6, "centre_eV": -5.61, "lower_mark_eV": -6.8, "upper_mark_eV": -3.0}, "Al 3p": {"electrons_per_atom": 2.5, "centre_eV": -4.16, "lower_mark_eV": -7.5, "upper_mark_eV": -0.6}}, "states_at_the_fermi_level_per_eV_per_atom": 0.31, "mean_states_per_eV_per_atom_in_ranges_from_the_fermi_level": {"−1.5 to 0 eV": 0.36, "−0.3 to 0 eV": 0.32, "0 to 0.3 eV": 0.3, "0 to 1.5 eV": 0.26}, "shares_at_the_fermi_level_percent": {"Al 3p": 33, "Pd 4d": 19, "Cu 3d": 9, "Au 5d": 7, "the rest": 31}, "states_at_the_fermi_level_per_eV_per_atom_of_its_element": {"Pd 4d": 0.23, "Cu 3d": 0.11, "Au 5d": 0.09, "Al 3p": 0.41}}, "structure": {"cell": {"a": 6.118}, "sites": [["Pd", "4a", 0, 0, 0], ["Cu", "4c", 0.25, 0.25, 0.25], ["Au", "4b", 0.5, 0.5, 0.5], ["Al", "4d", 0.75, 0.75, 0.75]], "relaxed_in": "r²SCAN", "starting_structure": "a calculated one from the Alexandria database"}, "ground_state": {"method": "r²SCAN", "program": "our DFT code", "energy_above_hull_meV_per_atom": 38, "magnetic_order": "none"}, "notes_on_the_results": {"notes": ["Within 1.5 eV of the Fermi level the density of states, per eV and atom and averaged over about 0.1 eV, is highest (0.46) at −1.05 eV. Within 1.5 eV of the Fermi level it is lowest (0.22) at the upper end of that range.", "The remaining notes are on the crystal's structure and ground state.", "The crystal's relaxation began in space group I-4m2 with 4 atoms in the primitive cell, and ended within 0.03 Å of the higher symmetry of space group F-43m."]}, "run_times": {"this_property": ["Our DFT code, r²SCAN single point with density of states (4 atoms, 12×12×12 k-mesh, 21×21×21 k-mesh for the density of states): 45 s on 4 vCPUs (AMD EPYC)."]}}